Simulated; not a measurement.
{"formula": "Sc2Se3", "space_group": "R-3", "property": "infrared spectrum", "method": {"name": "r²SCAN, from the harmonic vibrations at Γ and the Born charges", "program": "dft", "known_error": "In our tests of r²SCAN on 200 measured infrared and Raman lines of 41 crystals, half of the frequencies were within 1.6% and nine in ten within 7%, soft ones worst, but no intensity was compared with a measurement."}, "notes": ["By symmetry, the optical modes are 4Ag + 4Eg, seen in Raman spectra alone; and 5Au + 5Eu, seen in infrared spectra alone.", "Only a few kinds of bond are examined in naming a mode's motion, so it may also stretch others.", "The lines are at their harmonic, transverse frequencies. Stability away from Γ wasn't calculated. Intensities are areas, averaged over directions and for a mole of the formula as it's written. A relative one has the largest as 100, and is null where symmetry forbids the line. Brackets give the direction of the field that is absorbed. Only the main shares of the kinetic energy are given.", "The remaining notes are on the crystal's structure and ground state.", "The gap in r²SCAN is typically 20 to 30% too narrow, by our tests."], "caution": "Some of these results are doubtful; see the notes after them.", "structure": {"cell": {"a": 6.688, "c": 19.092}, "sites": [["Sc", "3a", 0, 0, 0], ["Sc", "3b", 0, 0, 0.5], ["Sc", "6c", 0, 0, 0.1778], ["Se", "18f", 0.0086, 0.3516, 0.7531]], "relaxed_in": "r²SCAN", "starting_structure": "a calculated one from the Open Quantum Materials Database"}, "values": {"infrared_active_lines": 10, "strongest_line_cm-1": 202, "its_intensity_km_per_mol": 1138, "total_intensity_km_per_mol": 3162, "highest_polar_longitudinal_frequency_cm-1": 313, "lines": [{"frequency_cm-1": 98, "symmetry": "Au (∥ c)", "relative_intensity": 0, "raman_active": false, "kinetic_energy": "Se 70%, Sc 30%"}, {"frequency_cm-1": 111, "symmetry": "Eu (⊥ c)", "relative_intensity": 5, "raman_active": false, "kinetic_energy": "Se 50%, Sc 50%"}, {"frequency_cm-1": 112, "symmetry": "Ag", "relative_intensity": null, "raman_active": true, "kinetic_energy": "Se 80%, Sc 20%"}, {"frequency_cm-1": 116, "symmetry": "Eg", "relative_intensity": null, "raman_active": true, "kinetic_energy": "Se 94%"}, {"frequency_cm-1": 120, "symmetry": "Eu (⊥ c)", "relative_intensity": 1, "raman_active": false, "kinetic_energy": "Se 88%"}, {"frequency_cm-1": 135, "symmetry": "Eg", "relative_intensity": null, "raman_active": true, "kinetic_energy": "Se 94%"}, {"frequency_cm-1": 154, "symmetry": "Au (∥ c)", "relative_intensity": 26, "raman_active": false, "kinetic_energy": "Se 59%, Sc 41%"}, {"frequency_cm-1": 159, "symmetry": "Ag", "relative_intensity": null, "raman_active": true, "kinetic_energy": "Se 100%"}, {"frequency_cm-1": 161, "symmetry": "Eg", "relative_intensity": null, "raman_active": true, "kinetic_energy": "Se 95%"}, {"frequency_cm-1": 186, "symmetry": "Eu (⊥ c)", "relative_intensity": 81, "raman_active": false, "kinetic_energy": "Sc 69%, Se 31%", "motion": "stretches Sc–Se"}, {"frequency_cm-1": 188, "symmetry": "Au (∥ c)", "relative_intensity": 5, "raman_active": false, "kinetic_energy": "Sc 59%, Se 41%", "motion": "stretches Sc–Se"}, {"frequency_cm-1": 194, "symmetry": "Ag", "relative_intensity": null, "raman_active": true, "kinetic_energy": "Se 50%, Sc 50%"}, {"frequency_cm-1": 202, "symmetry": "Eu (⊥ c)", "relative_intensity": 100, "raman_active": false, "kinetic_energy": "Se 50%, Sc 50%", "motion": "stretches Sc–Se"}, {"frequency_cm-1": 207, "symmetry": "Au (∥ c)", "relative_intensity": 55, "raman_active": false, "kinetic_energy": "Se 51%, Sc 49%", "motion": "stretches Sc–Se"}, {"frequency_cm-1": 217, "symmetry": "Ag", "relative_intensity": null, "raman_active": true, "kinetic_energy": "Se 70%, Sc 30%", "motion": "stretches Sc–Se"}, {"frequency_cm-1": 238, "symmetry": "Eg", "relative_intensity": null, "raman_active": true, "kinetic_energy": "Sc 83%, Se 17%", "motion": "stretches Sc–Se"}, {"frequency_cm-1": 246, "symmetry": "Eu (⊥ c)", "relative_intensity": 4, "raman_active": false, "kinetic_energy": "Sc 93%", "motion": "stretches Sc–Se"}, {"frequency_cm-1": 312, "symmetry": "Au (∥ c)", "relative_intensity": 0, "raman_active": false, "kinetic_energy": "Sc 93%", "motion": "stretches Sc–Se"}]}, "ground_state": {"method": "r²SCAN", "program": "dft", "energy_above_hull_meV_per_atom": 18, "magnetic_order": "none"}, "notes_on_the_results": {"notes": ["The second strongest line, at 186 cm⁻¹, is 81% as strong as the strongest, so a small error could make them change places.", "The Born charges, as means over directions and each element's atoms, are 3.98 for Sc and −2.65 for Se. A line's dipole needn't follow from the mean Born charges, since their principal values run from 2.30 to 7.13 for Sc and from −3.85 to −1.64 for Se.", "The remaining notes are on the crystal's structure and ground state.", "The crystal lies 18 meV per atom above another structure of this formula, one from the Materials Project in space group Fddd."]}, "run_times": {"this_property": ["r²SCAN DFPT Γ-point phonons, permittivity and Born charges with their ground state (10 atoms, 4×4×4 k-mesh, further k-points of its own for the field's response): 54 s on 16 vCPUs (AMD EPYC)."]}}